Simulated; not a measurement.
{"formula": "Hf2NiAl8", "space_group": "P4/mmm", "property": "surface energy and work function", "of": {"face": "(1 0 0)", "terminations": ["Hf2NiAl3, with 5 Al at 2.04 Å beneath it as cut", "5 Al, with Hf2NiAl3 at 2.04 Å beneath it as cut"]}, "method": {"name": "r²SCAN on a slab", "program": "dft", "known_error": "In our r²SCAN tests, work functions were 0.2 eV too low on average and up to 0.7 (37 faces of 16 crystals), and five elements' mean surface energies within 21% of measurement; compounds' are untested."}, "notes": ["The slab has no spin, so any moment that Ni would take up at the face is left out.", "The surface stress is rough: in our test on one face of a metal, it went from 0.8 to 1.9 N/m with the mesh and the thickness.", "The cut breaks 22.9 Al–Al (2.84 to 2.90 Å), 18.3 Hf–Al (2.85 to 2.89 Å) and 4.6 Ni–Al (2.43 Å) bonds per nm², for the two new faces together.", "The slab's two sides differ, so its energy and stress are their means, and any pair of numbers is in the order of the terminations.", "The slab is bare and stoichiometric. A learned potential (PET-OMat) chose its cut and starting positions, from which r²SCAN relaxed it, with its middle held. A reconstruction may have been missed, and no other thickness was tried.", "The values leave out spin–orbit coupling."], "structure": {"cell": {"a": 4.08, "c": 10.712}, "sites": [["Hf", "2g", 0, 0, 0.3144], ["Ni", "1a", 0, 0, 0], ["Al", "2e", 0, 0.5, 0.5], ["Al", "2h", 0.5, 0.5, 0.3075], ["Al", "4i", 0, 0.5, 0.1231]], "relaxed_in": "r²SCAN", "starting_structure": "a calculated one from the Alexandria database", "slab": {"atoms": 33, "thickness_A": 12.2, "surface_cell": {"a": 4.08, "b": 10.71, "gamma": 90.0}}}, "values": {"mean_surface_energy_J_per_m2": 1.57, "work_function_eV": [4.29, 4.61], "mean_tensile_surface_stress_averaged_over_directions_N_per_m": 2.6, "outer_atoms_move_out_from_slab_middle_A": [{"Hf": -0.1, "Ni": -0.05, "Al": 0.14}, {"Al": 0.08}]}, "ground_state": {"method": "r²SCAN", "program": "dft", "energy_above_hull_meV_per_atom": 26, "magnetic_order": "none"}, "run_times": {"this_property": ["The learned potential PET-OMat, first guess at the structure, which DFT may not use (11 atoms): 9 s on 4 vCPUs (AMD EPYC).", "The learned potential PET-OMat, screening and relaxations of candidate slabs, 3 runs (at most 112 atoms): from 24 s (1 face) to 3.8 min (13 faces) on 16 vCPUs, summing to 4.8 min.", "r²SCAN relaxation in a fixed cell, 3 runs (cell with vacuum): from 14 s (22 atoms, 49 k-points, 4 steps) to 2.8 min (55 atoms, 21 k-points, 6 steps) on 16 vCPUs, summing to 3.8 min.", "r²SCAN single point, 6 runs: from 14 s (22 atoms, 100 k-points, cell with vacuum) to 86 s (55 atoms, 40 k-points, cell with vacuum) on 16 vCPUs, summing to 3.7 min.", "Together these used 3.3 vCPU-hours.", "These runs were for 3 cuts of its faces together."]}}